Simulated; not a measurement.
{"material": "amorphous Sn₆₁Ge₂₅In₁₄ oxide", "nominal_atomic_percent": {"Ge": 8.53, "In": 4.78, "O": 65.87, "Sn": 20.82}, "how_its_cells_were_made": "The learned potential PET-MAD-S 1.6 cooled 6 melts of about 101 atoms (starting temperature 3400 to 3700 K) at 74 to 82 K/ps, with its pressure corrected to DFT's, to 45% of their starting temperature, and then to 300 K in a few ps. VASP, in r²SCAN+rVV10 without spin, then relaxed each glass's atoms and volume at 0 K. Springs kept the hot anions from pairing. So fast a quench leaves more disorder than a real glass has, and the composition may really crystallise or unmix.", "cell": "Number 5 of 6. One cell's values scatter about the glass's.", "atoms_in_the_cell": {"Ge": 9, "In": 4, "O": 66, "Sn": 21}, "structure": {"method": "A learned potential's quench, last relaxed in r²SCAN+rVV10 by our DFT code.", "cubic_cell_side_angstrom": 10.719, "positions_angstrom": {"Ge": [[5.32, 6.58, 6.94], [0.64, 4.18, 9.31], [0.7, 9.04, 9.42], [8.88, 4.11, 0.69], [6.56, 0.09, 7.84], [3.4, 6.28, 9.54], [0.09, 6.7, 0.44], [8.42, 8.26, 1.12], [6.15, 4.68, 3.81]], "In": [[3.12, 5.66, 2.32], [5.01, 3.44, 8.28], [8.73, 8.0, 8.23], [3.65, 9.41, 8.27]], "O": [[1.37, 2.72, 9.65], [10.35, 9.42, 7.91], [6.26, 1.88, 7.43], [10.49, 0.02, 4.46], [8.8, 2.39, 6.7], [0.73, 8.63, 5.63], [10.02, 6.72, 3.97], [8.47, 8.36, 5.24], [4.45, 7.31, 8.43], [10.43, 7.3, 9.45], [3.6, 7.72, 2.95], [8.93, 2.6, 10.43], [4.41, 5.1, 6.94], [7.94, 0.79, 8.89], [1.3, 8.51, 3.09], [3.71, 2.64, 6.76], [9.47, 3.78, 2.3], [1.79, 5.54, 8.93], [3.45, 10.19, 4.29], [6.77, 7.96, 0.82], [2.67, 6.87, 5.82], [1.12, 2.48, 1.89], [9.46, 4.59, 5.1], [1.02, 5.87, 1.73], [7.0, 9.01, 7.77], [1.95, 4.98, 3.93], [3.04, 2.32, 4.34], [4.46, 5.0, 4.17], [1.99, 0.13, 1.9], [5.09, 7.78, 5.66], [4.4, 4.87, 9.82], [0.3, 2.92, 4.34], [7.1, 6.57, 6.93], [0.0, 0.11, 9.85], [3.27, 1.55, 0.2], [7.43, 4.89, 0.3], [10.32, 4.91, 10.58], [8.74, 9.11, 10.31], [8.19, 1.51, 3.73], [1.88, 8.05, 8.3], [7.04, 0.36, 0.99], [3.7, 3.8, 1.61], [6.24, 9.37, 3.56], [10.03, 4.0, 8.17], [10.0, 0.74, 1.43], [6.76, 3.96, 5.3], [3.02, 7.07, 0.32], [1.39, 4.63, 6.51], [2.5, 10.43, 6.79], [5.63, 1.29, 4.63], [8.86, 9.24, 2.48], [0.7, 8.45, 0.53], [5.26, 10.54, 9.16], [5.19, 5.98, 1.79], [6.9, 4.32, 8.37], [6.42, 3.54, 2.51], [5.72, 2.53, 10.26], [7.57, 0.1, 6.15], [5.08, 10.27, 6.7], [2.32, 9.86, 9.93], [4.88, 1.2, 2.15], [9.26, 6.75, 1.26], [0.71, 1.67, 6.9], [7.04, 6.23, 3.86], [9.8, 6.65, 6.95], [4.48, 9.42, 1.07]], "Sn": [[10.21, 1.63, 3.13], [8.45, 6.28, 5.35], [6.62, 9.1, 5.61], [1.29, 1.17, 0.22], [8.11, 2.87, 8.55], [8.8, 0.39, 10.64], [1.07, 6.73, 6.99], [3.06, 2.04, 2.34], [3.13, 4.19, 5.45], [0.04, 4.92, 3.41], [5.56, 4.19, 0.77], [0.49, 10.53, 6.44], [6.57, 0.59, 2.96], [10.54, 3.32, 6.28], [3.83, 0.9, 5.65], [2.51, 8.99, 1.37], [7.23, 2.06, 5.55], [5.46, 7.95, 2.21], [2.65, 8.46, 4.65], [5.05, 0.67, 0.21], [10.16, 8.74, 3.91]]}}, "density": {"method": "The volume that VASP's r²SCAN+rVV10 gave after the learned potential's quench.", "known_error": "It was 4% from the measured density (root mean square) in 45 oxide glasses and dense films.", "g_per_cm3": 6.29}, "thermal_conductivity": {"method": "Calculated by the harmonic theory of Allen and Feldman, in r²SCAN+rVV10 without spin, by our plane-wave PAW DFT code. That relaxed the cell's atoms again at its volume, to 0.003 eV/Å, and found its force constants by perturbation theory, at 500 eV and Γ. They were interpolated to 4×4×4 wavevectors, with the long-ranged forces of the Born charges. A mode's diffusivity sums its couplings to the others by the heat flux, and we gave that sum's delta function a Gaussian's standard deviation of 1.1 meV, which is four spacings of the lower half of the modes. The modes have Bose–Einstein statistics, and the structure is frozen at every temperature. Anharmonicity, the long free paths of sound waves, any electrons' heat and a film's interfaces are left out.", "known_error": "It usually reads low, and it failed its check on films. For about 55 bulk oxide glasses at room temperature, it gave a median 0.8 of the measured value, and 0.65 to 1.1 for eight in ten. About a quarter of those were measured as diffusivities, which we multiplied by our own heat capacities. For 19 oxide and nitride films the median was 0.8 too, but that range was 0.5 to 1.6, and it predicted the changes between one laboratory's films no better than assuming none. In–Zn and In–Ga–Zn oxides read 0.45 to 0.75, and no oxide of Hf or Zr could be checked. Other temperatures are nearly unchecked, and the cold values can be much lower still, as Si₃N₄'s was at 100 K.", "at_300_k_w_per_m_k": 0.793, "along_x_y_and_z_at_300_k_w_per_m_k": [0.806, 0.773, 0.798], "by_temperature_w_per_m_k": {"100 K": 0.43, "150 K": 0.575, "200 K": 0.674, "250 K": 0.744, "300 K": 0.793, "400 K": 0.853, "500 K": 0.886, "600 K": 0.906}}, "dielectric_response": {"method": "Perturbation theory in r²SCAN+rVV10 by our DFT code, on a shifted 2×2×2 mesh, with the ions' part from the harmonic modes at Γ. One soft mode can dominate that part in a cell.", "known_error": "These weren't themselves checked against measurements. In 356 oxide cells both constants were a median 2% above those of a method in VASP, whose static constant erred by about 25% against measured oxides. That one was 1.6 to 1.8 times too high for five of nine films with much La or Zr, and only 0.4 to 0.6 of the four highest measured constants, those of Nb₂O₅, SrTa₂O₆, LaLuO₃ and a bismuth borate.", "electronic_dielectric_constant": 4.18, "static_dielectric_constant": 14.3, "mean_born_charges_e": {"Ge": 3.69, "In": 3.46, "O": -2.04, "Sn": 4.18}}, "run_times": ["r²SCAN+rVV10 relaxation, perturbation theory with a field and Allen–Feldman sums in our DFT code (100 atoms): 646 s on 16 vCPUs (AMD EPYC)."]}